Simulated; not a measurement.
{"formula": "BeCdSn2As4", "space_group": "I-4", "property": "point defect", "of": {"defect": "Cd on Sn's site", "site": ["Sn", "2b", 0, 0, 0.5]}, "method": {"name": "r²SCAN+rVV10 supercell at one k-point, searched from several starting structures in PBEsol, corrected for its size, and set against HSE06's band edges", "program": "VASP 6.6.1, with our DFT code for the band edges and the permittivity, and pydefect 0.10.1 for the correction"}, "notes": ["Charges from +2 to −2 were calculated, in a supercell of 48 atoms whose images lie 10.9 Å apart. There, at one mean-value k-point, away from Γ, VASP relaxed 15 defect structures with PBEsol, and then, with r²SCAN+rVV10, the best at each charge that the defect held. A relaxation stops, often at its first step in the second functional, once it is predicted to gain under 4 meV more in the first or 8 meV in the second, and that gain is counted. One that runs out of steps may have up to 50 meV left. The size correction (after Kumagai and Oba) uses a static permittivity of 13.9 to 14.1 by axis, from our DFT code's perturbation theory with r²SCAN. That functional gives this crystal a direct gap of only 0.51 eV, so the permittivity is a rough one, from a coarse k-mesh that avoids the points of high symmetry. Of two sites it is on the one that is lowest at a charge of −2, by 0.35 eV in PBEsol. Its other charges were started only there, and on another site its levels may differ.", "Only the nearest neighbours are listed, so longer bonds may be left out.", "The remaining notes are on the crystal's structure and ground state.", "With spin–orbit coupling a gap in r²SCAN+rVV10 is usually too narrow, so it needn't be nearer the real one than the gap without."], "caution": "Some of these results are doubtful; see the notes after them.", "structure": {"cell": {"a": 5.817, "c": 11.733}, "sites": [["Be", "2a", 0, 0, 0], ["Cd", "2c", 0, 0.5, 0.25], ["Sn", "2b", 0, 0, 0.5], ["Sn", "2d", 0, 0.5, 0.75], ["As", "8g", 0.2238, 0.2248, 0.8854]], "relaxed_in": "r²SCAN+rVV10", "starting_structure": "a calculated one from the Open Quantum Materials Database"}, "values": {"host_band_gap_eV": 0.83, "stable_charges": [0, -1, -2], "further_charges_may_be_stable": true, "transition_levels": [{"charges": "0/-1", "above_valence_band_eV": null, "below_conduction_band_eV": null}, {"charges": "-1/-2", "above_valence_band_eV": 0.14, "below_conduction_band_eV": 0.7}], "formation_energy_with_fermi_level_at_valence_band_top_eV": {"0": null, "-1": 1.34, "-2": 1.48}, "formation_energy_with_fermi_level_in_mid_gap_eV": 0.64, "growth_for_these_energies": {"favours_the_defect": "most", "chemical_potentials_from_elements_at_0_K_eV": {"Cd": -0.17, "Sn": -0.31}, "in_equilibrium_with": ["the phases into which the crystal would decompose, in its place", "solid BeSnAs₂ from the Materials Project", "solid CdSnAs₂ from the Materials Project", "solid BeAs₂ (structure by analogy)", "solid Cd₃As₂ from the Materials Project"]}, "opposite_growth": {"chemical_potentials_from_elements_at_0_K_eV": {"Cd": -0.52, "Sn": -0.15}, "in_equilibrium_with": ["the phases into which the crystal would decompose, in its place", "solid CdSnAs₂ from the Materials Project", "solid SnAs from the Materials Project"], "adds_to_formation_energy_eV": 0.5}, "unpaired_electrons": {"-1": 1, "-2": 0}}, "ground_state": {"method": "r²SCAN+rVV10", "program": "our DFT code", "energy_above_hull_meV_per_atom": 22, "magnetic_order": "none"}, "notes_on_the_results": {"notes": ["Aligned by the mean electrostatic potential, HSE06's valence-band top lies 0.17 eV below r²SCAN+rVV10's, and its conduction-band bottom 0.19 eV above r²SCAN+rVV10's, whose gap is 0.48 eV with the supercell's settings. These values leave out spin–orbit coupling, which narrows the ground state's gap by 0.10 eV. Unless it is said below, a deep level stays put while those edges move, so its depth changes by that edge's shift.", "The level (0/−1) isn't given: a further hole may well be held like the one before it, but this method can't show how deeply. It isn't known whether the defect can turn positive. At a charge of −1 the hole has a wide orbital made of the band's own states, so that hole's energy is counted from the valence-band top, and moves with it from r²SCAN to HSE06.", "At a charge of −2, it has 4 As at 2.65 Å, where Sn had 4 As at 2.64 Å. At a charge of −1, with one unpaired electron and 46% of the atoms' spin on five As, it has 4 As at 2.63 to 2.67 Å, where Sn had 4 As at 2.64 Å.", "These energies put the crystal 22 meV per atom above its competing phases of other formulas, which is within the functional's error, so it is taken as level with them, which narrows the chemical potentials' range or fixes them.", "These further numbers aren't settled. By r²SCAN+rVV10's own states, at +2, +1, 0, −1 and −2, (0/−1) lies 0.15 eV inside the valence band. A carrier in a wide orbital is counted from its band edge there, and moves with it from r²SCAN to HSE06. The energy of so spread a hole depends on the cell. At its one k-point, the perfect crystal's highest filled level lies 0.40 eV below the valence-band top.", "These numbers aren't settled, and are only for information. With the Fermi level at the valence-band top, the formation energy came out at 1.32 eV or less at a charge of 0. A bound isn't a run's energy, but that of the next charge with a weakly bound carrier added.", "With the Fermi level at the valence-band top, the formation energy is 2.59 eV at a charge of +2 and 1.92 eV at +1. By these runs those charges are never stable, and in a larger cell the defect may not keep them.", "With the Fermi level less than 0.10 eV below the conduction-band bottom its energy is below zero, so it would form until it had pushed the Fermi level back.", "The remaining notes are on the crystal's structure and ground state.", "In r²SCAN+rVV10, a gap as narrow as this crystal's is often half the real one, or less."], "on_the_method": {"known_error": "This sort of defect wasn't checked systematically, but donors' levels deeper than 0.1 eV were 0.4 eV from measured ones on average, and anion vacancies' 0.6 eV; formation energies were 0.5 eV off for Schottky and Frenkel pairs, nearly all in halides, and a like calculation of neutral oxygen vacancies was 0.8 eV off."}}, "run_times": {"this_property": ["Our DFT code, r²SCAN single point, 2 runs (8 atoms): 9 s (4×4×4 k-mesh) and 15 s (200 k-points) on 4 vCPUs (AMD EPYC).", "Our DFT code, r²SCAN single point with band energies, 2 runs (8 atoms, 128 k-points): 10 s (bands at 3 k-points) and 24 s (bands at 97 k-points) on 4 vCPUs (AMD EPYC).", "Our DFT code, HSE06 single point with band energies (8 atoms, 75 k-points, bands at 1 k-point): 44 s on 16 vCPUs (AMD EPYC).", "Our DFT code, r²SCAN single point with band energies (8 atoms, 5×5×5 k-mesh, bands at 4 k-points): 15 s on 4 vCPUs (AMD EPYC).", "Our DFT code, r²SCAN DFPT permittivity and Born charges with their ground state (8 atoms, 4×4×4 k-mesh): 3.2 min on 16 vCPUs (AMD EPYC).", "Our DFT code, r²SCAN DFPT Γ-point phonons with their ground state (8 atoms, 4×4×4 k-mesh): 11 min on 16 vCPUs (AMD EPYC).", "pydefect, finite-size charge corrections, 15 runs: 2 to 3 s each on 4 vCPUs, summing to 32 s.", "Its runs, timed or not, include those on the perfect crystal, and any on an element, but not those behind its hull of competing phases."]}}